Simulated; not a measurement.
{"formula": "KBa4B3N6", "space_group": "Im-3m", "property": "band gap", "method": {"name": "HSE06, without phonons or spin–orbit coupling, but for the values that name the coupling", "program": "dft", "known_error": "In our tests on 150 semiconductors to which it gave 1 to 4 eV, HSE06 missed the measured gap by 0.3 eV on average, and was up to about 1 eV too narrow in ionic ones."}, "values": {"band_gap_eV": 3.08, "gap_type": "indirect", "valence_top_at": "H", "conduction_bottom_at": "Γ", "least_direct_gap_eV": 3.67, "least_direct_gap_at": "H", "band_gap_with_spin_orbit_eV": 3.04}, "structure": {"cell": {"a": 8.049}, "sites": [["K", "2a", 0, 0, 0], ["Ba", "8c", 0.25, 0.25, 0.25], ["B", "6b", 0, 0.5, 0.5], ["N", "12e", 0.333, 0, 0]], "relaxed_in": "r²SCAN", "starting_structure": "a calculated one, made by putting other elements into a structure from the Materials Project or the Crystallography Open Database and relaxing it with the learned potential PET-OMat"}, "ground_state": {"method": "r²SCAN", "program": "dft", "energy_above_hull_meV_per_atom": 0, "band_gap_eV": 2.48, "magnetic_order": "none"}, "notes_on_the_results": {"notes": ["The gap with spin–orbit coupling is HSE06's, less the 0.04 eV that the coupling takes from the gap in r²SCAN on this structure."]}, "run_times": {"this_property": ["HSE06 single point (14 atoms, 32 k-points): 12 s on 16 vCPUs (AMD EPYC).", "r²SCAN+SOC single point with band energies (14 atoms, 32 k-points, with a search for the band edges over many further k-points): 8 s on 16 vCPUs (Intel Xeon).", "Together these used 5.3 vCPU-minutes.", "Of these, the runs added for a study of the band edges with spin–orbit coupling (methods run: r²SCAN+SOC) used 2.1 vCPU-minutes.", "A calculation may also rest on runs that weren't added for it."]}}